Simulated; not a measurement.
{"molecule": "Ti(NHMe)(OMe)3", "what": "How trimethoxo(methylamido)titanium ionises, takes up an electron and breaks into ions, in the gas", "formula": "C4H13NO3Ti", "ligands": {"NHMe": "methylamido", "OMe": "methoxo"}, "about": "Each species is calculated as one molecule in vacuum, in its lowest form found. Molecules are chosen to fill series, and some have never been made.", "series": ["The ions of M(NHMe)(OMe)3, in the gas", "The ions of Ti(OMe)3X, in the gas", "The ions of Ti(NHMe)X3, in the gas", "The ions of Ti(NHMe)₄₋ₙ(OMe)ₙ, in the gas", "Ions by the loss of NHMe from M(NHMe)(OMe)3, in the gas", "Ions by the loss of X from Ti(OMe)3X, in the gas", "Ions by the loss of NHMe from Ti(NHMe)X3, in the gas", "Ions by the loss of OMe from M(NHMe)(OMe)3, in the gas", "Ions by the loss of OMe from Ti(OMe)3X, in the gas", "Ions by the loss of X from Ti(NHMe)X3, in the gas"], "method": {"program": "PySCF 2.15.1, with density fitting. Our own code converges most of its orbitals, by direct minimisation, moves the atoms, and does some of its sums in a faster order.", "structures": "Relaxed in ωB97X-D3(BJ) and def2-TZVP (def2-SVP on C and H past 12 atoms), with core potentials beyond Kr, and with diffuse s and p functions for an anion. Differences of its forces gave the harmonic vibrations. Hirshfeld's charges and spins rest on spherical, spin-restricted Hartree–Fock atoms in their ground configurations, with fractional fillings.", "search": "A neutral's shapes, conformers and spins were searched with the learned potential OrbMol-v2, and then with DFT. Each ion was relaxed in its likely spins, first in def2-SVP, from the neutral's structure, from forms that the potential proposed and, with up to 8 atoms, from stretched and bent ones. It's the lowest form that any start reached, even if its bonds changed. Other isomers weren't searched for, and may lie lower.", "energies": "Differences of single points on those structures, with all electrons and scalar relativity (X2C), in x2c-TZVPPall with diffuse s, p and d functions (on H, x2c-TZVPall with a diffuse s). Each electronic state is the lowest found in ωB97X-D3(BJ), and the other methods start from it. Open shells are unrestricted, and so is a singlet where that was found to lower it. The main method is ωB97M-V, whose VV10 term is added after convergence, and B2GP-PLYP is a double hybrid. Each species has the spin that is lowest in ωB97M-V, unless all three other functionals put another lower. PBE0, and r²SCAN more so, tend to spread a hole or an extra electron too widely, which makes such ions too stable. An anion counts only if it holds its electron, in ωB97M-V and at its own structure, since the energy of one that doesn't depends on the basis.", "shared_terms": "Every method's value includes the same spin–orbit shift, from two-component X2C with Boettger's screening, in a split-valence basis, with 30% exact and 70% non-collinear Slater exchange, whose spin part is scaled where a transition metal's spin would otherwise change. In tests that scaling itself lowered a state by up to 0.14 eV (2% of an ionisation energy), and which states had it isn't recorded. The shift can also miss much of a degenerate level's lowering, which matters most in small radicals of heavy metals. Adiabatic values and thresholds are for 0 K, with the same unscaled zero-point energies. Vertical ones have none. An affinity is positive where the anion lies below the neutral.", "neutrals_whose_search_was_refined_in_PBE0-D3(BJ)_in_dft": ["Ti(NHMe)(OMe)3", "Ti(OMe)3", "NHMe", "OCH3"]}, "checks_against_measurements": ["On 24 measured vertical ionisation energies of transition metals' compounds (d⁰ and d¹⁰ halides and oxides, metallocenes and two carbonyls), ωB97M-V is off by a mean of 0.22 eV (2.3%), which passes the limit of 5% that was set beforehand, as do its trends. It had no case like this one, so this counts as unchecked.", "On 23 measured adiabatic ionisation energies of transition metals' compounds (small oxides, carbonyls, Cp compounds and three monofluorides), ωB97M-V is off by a mean of 0.22 eV (2.9%), which passes the limit of 5% that was set beforehand, as do its trends. It had no case like this one, so this counts as unchecked.", "On 36 measured adiabatic electron affinities of transition metals' compounds (mostly oxides and carbonyls, with only two halides), ωB97M-V is off by a mean of 0.20 eV (9.8%), which passes the limit of 12% that was set beforehand, as do its trends. It had no case like this one, so this counts as unchecked.", "On 14 measured vertical detachment energies (two thirds of them of metal halides' closed-shell anions), ωB97M-V is off by a mean of 0.13 eV (2.7%), but that is too few to judge. It gave no value for 1 more. Its mean signed error is -2.0%, and its largest is 0.22 eV. Its differences between related molecules are 17% off, and 5 of the 5 that are clearly not zero have the right sign. The other methods' mean errors are PBE0-D3(BJ) 11.1% on 14, r²SCAN-D4 15.0% on 14, B2GP-PLYP-D3(BJ) 5.4% on 14, CCSD(T) 1.2% on 14.", "On 16 measured thresholds of dissociative ionisation (of halomethanes, three hydrides and three carbonyls), ωB97M-V is off by a mean of 0.25 eV (2.1%), which passes the limit of 3% that was set beforehand, as do its trends. It had no case like this one, so this counts as unchecked.", "Vertical affinities and the other thresholds have no check of their own."], "check_of_the_search": "120 of these molecules, of up to 25 atoms, were drawn at random and calculated again from other starts, with twice the search. Of 63 main-group ones, 59 kept their ionisation energies and adiabatic affinity within 0.05 eV (about 0.5% of an ionisation energy), and in 1 a value changed by over 0.2 eV or only one search found the ion. Of 57 with a transition metal, 54 kept their ionisation energies and adiabatic affinity within 0.05 eV (about 0.5% of an ionisation energy), and in none a value changed by over 0.2 eV or only one search found the ion.", "check_in_a_second_code": "Psi4 1.11 repeated ωB97M-V's single points for 56 small molecules drawn at random, from its own first guess and with no search for the electronic state. Of 99 adiabatic ionisation energies and affinities, 88 agree within 0.02 eV (about 0.2% of an ionisation energy, or 1% of an affinity), and 9 differ by over 0.1 eV. In 8 of those Psi4's total energies are the higher, as they would be if it stopped in a higher state. The median difference is 0.3 meV. ", "doubts": ["For 53 smaller compounds of Ti(IV), ωB97M-V's adiabatic affinities were a median 0.24 eV (14%) above CCSD(T)'s, its covalent bond energies 0.31 eV (8%) below, and its thresholds of attachment 0.37 eV (15%) below. The double hybrid's medians were within about 0.1 eV.", "Some of these results are doubtful; see the notes after them."], "ionisation": {"vertical_ionisation_energy": {"eV": {"ωB97M-V": 8.48, "PBE0-D3(BJ)": 8.25, "r²SCAN-D4": 8.03, "B2GP-PLYP-D3(BJ)": 8.38}, "agreement": "They agree on its sign, and span 0.45 eV (5% of ωB97M-V's).", "of_which_eV": {"spin–orbit": 0.0}}, "adiabatic_ionisation_energy": {"eV": {"ωB97M-V": 7.48, "PBE0-D3(BJ)": 7.35, "r²SCAN-D4": 7.26, "B2GP-PLYP-D3(BJ)": 7.37}, "agreement": "They agree on its sign, and span 0.22 eV (3% of ωB97M-V's).", "of_which_eV": {"zero-point": -0.01, "spin–orbit": 0.0}}, "the_ion's_relaxation_from_the_neutral's_structure_in_ωB97M-V_eV": -0.98, "the_orbital_that_is_emptied_in_ωB97M-V": {"percent_on": {"N 2p": 70, "H 1s": 10, "Ti 3d": 8, "O 2p": 7}, "rms_radius_Å": 1.6, "without_that_electron_it_is_a": "doublet"}}, "attachment": {"adiabatic_electron_affinity": {"eV": {"ωB97M-V": 0.47, "PBE0-D3(BJ)": 0.3, "r²SCAN-D4": 0.07, "B2GP-PLYP-D3(BJ)": 0.12}, "agreement": "They agree on its sign, and span 0.40 eV (85% of ωB97M-V's).", "of_which_eV": {"zero-point": 0.13, "spin–orbit": 0.0}}, "anion's_vertical_detachment_energy": {"eV": {"ωB97M-V": 1.21, "PBE0-D3(BJ)": 1.01, "r²SCAN-D4": 0.67, "B2GP-PLYP-D3(BJ)": 0.82}, "agreement": "They agree on its sign, and span 0.54 eV (45% of ωB97M-V's).", "of_which_eV": {"spin–orbit": 0.0}}, "the_extra_electron's_orbital_in_the_relaxed_anion_in_ωB97M-V": {"percent_on": {"Ti 3d": 83, "O 2p": 5, "beyond the free atoms' filled and partly filled shells": 7}, "rms_radius_Å": 1.2, "without_that_electron_it_is_a": "singlet"}, "notes": ["At the neutral's structure, Ti(NHMe)(OMe)3⁻ isn't bound in these calculations, so no vertical affinity is given."]}, "breaking": {"a_threshold_is": "The least energy that an electron has to bring, for two parts at rest in their lowest forms. An ion can appear later than that, since no barrier or rate of breaking is calculated, and attachment happens only at the molecule's resonances, which aren't calculated either. A negative threshold means that the step gives out energy. To break a bond into neutrals or an ion pair, an electron usually has to excite the molecule first, which can take several eV more than the energy given. Only the breaks that are listed were calculated, and another, such as one within a ligand or the loss of H2 or HX, may need less.", "breaks": [{"parts": [{"species": "Ti(OMe)3", "name": "trimethoxotitanium", "spins": {"Ti(OMe)3": "doublet", "Ti(OMe)3⁺": "singlet", "Ti(OMe)3⁻": "singlet"}, "in_ωB97M-V_eV": {"adiabatic ionisation energy": 6.77, "adiabatic electron affinity": 0.06}}, {"species": "NHMe", "name": "methylaminyl radical", "spins": {"NHMe": "doublet", "NHMe⁺": "singlet", "NHMe⁻": "singlet"}, "in_ωB97M-V_eV": {"adiabatic ionisation energy, to NHMe⁺ (rearranged)": 5.94, "adiabatic electron affinity": 0.39}, "notes": ["NHMe⁺ has 1 stretched or broken C–H bond (2.00 Å) and 1 new N–H contact at a bonding distance (1.02 Å).", "In the search's def2-SVP, the lowest form with the neutral's bonds is a triplet 3.9 eV higher, which may not be a minimum."]}], "thresholds": [{"bond dissociation energy at 0 K": "Ti(NHMe)(OMe)3 → Ti(OMe)3 + NHMe", "eV": {"ωB97M-V": 3.03, "PBE0-D3(BJ)": 3.06, "r²SCAN-D4": 3.21, "B2GP-PLYP-D3(BJ)": 3.29}, "agreement": "They agree on its sign, and span 0.26 eV (9% of ωB97M-V's).", "of_which_eV": {"zero-point": -0.15, "spin–orbit": 0.0}}, {"dissociative ionisation": "e⁻ + Ti(NHMe)(OMe)3 → Ti(OMe)3⁺ + NHMe + 2 e⁻", "eV": {"ωB97M-V": 9.8, "PBE0-D3(BJ)": 9.69, "r²SCAN-D4": 9.62, "B2GP-PLYP-D3(BJ)": 9.71}, "agreement": "They agree on its sign, and span 0.18 eV (2% of ωB97M-V's).", "of_which_eV": {"zero-point": -0.1, "spin–orbit": 0.0}, "dissociation_energy_of_Ti(NHMe)(OMe)3⁺_into_these_in_ωB97M-V_eV": 2.32}, {"dissociative ionisation": "e⁻ + Ti(NHMe)(OMe)3 → Ti(OMe)3 + NHMe⁺ (rearranged) + 2 e⁻", "eV": {"ωB97M-V": 8.97, "PBE0-D3(BJ)": 9.16, "r²SCAN-D4": 9.41, "B2GP-PLYP-D3(BJ)": 9.24}, "agreement": "They agree on its sign, and span 0.44 eV (5% of ωB97M-V's).", "of_which_eV": {"zero-point": 0.0, "spin–orbit": 0.0}, "dissociation_energy_of_Ti(NHMe)(OMe)3⁺_into_these_in_ωB97M-V_eV": 1.49}, {"dissociative attachment": "e⁻ + Ti(NHMe)(OMe)3 → Ti(OMe)3⁻ + NHMe", "eV": {"ωB97M-V": 2.97, "PBE0-D3(BJ)": 3.15, "r²SCAN-D4": 3.26, "B2GP-PLYP-D3(BJ)": 3.32}, "agreement": "They agree on its sign, and span 0.35 eV (12% of ωB97M-V's).", "of_which_eV": {"zero-point": -0.22, "spin–orbit": 0.0}, "dissociation_energy_of_Ti(NHMe)(OMe)3⁻_into_these_in_ωB97M-V_eV": 3.44}, {"dissociative attachment": "e⁻ + Ti(NHMe)(OMe)3 → Ti(OMe)3 + NHMe⁻", "eV": {"ωB97M-V": 2.64, "PBE0-D3(BJ)": 2.79, "r²SCAN-D4": 2.96, "B2GP-PLYP-D3(BJ)": 2.93}, "agreement": "They agree on its sign, and span 0.32 eV (12% of ωB97M-V's).", "of_which_eV": {"zero-point": -0.2, "spin–orbit": 0.0}, "dissociation_energy_of_Ti(NHMe)(OMe)3⁻_into_these_in_ωB97M-V_eV": 3.11}, {"ion pair": "e⁻ + Ti(NHMe)(OMe)3 → Ti(OMe)3⁻ + NHMe⁺ (rearranged) + e⁻", "eV": {"ωB97M-V": 8.91, "PBE0-D3(BJ)": 9.25, "r²SCAN-D4": 9.46, "B2GP-PLYP-D3(BJ)": 9.28}, "agreement": "They agree on its sign, and span 0.55 eV (6% of ωB97M-V's).", "of_which_eV": {"zero-point": -0.08, "spin–orbit": 0.0}}]}, {"parts": [{"species": "Ti(NHMe)(OMe)2", "name": "dimethoxo(methylamido)titanium", "spins": {"Ti(NHMe)(OMe)2": "doublet", "Ti(NHMe)(OMe)2⁺": "singlet"}, "in_ωB97M-V_eV": {"adiabatic ionisation energy": 6.44}, "notes": ["The lowest form found of Ti(NHMe)(OMe)2⁻ doesn't hold its electron in ωB97M-V."]}, {"species": "OCH3", "name": "methoxy radical", "spins": {"OCH3": "doublet", "OCH3⁺": "singlet", "OCH3⁻": "singlet"}, "in_ωB97M-V_eV": {"adiabatic ionisation energy, to OCH3⁺ (rearranged)": 7.17, "adiabatic electron affinity": 1.46}, "notes": ["OCH3⁺ has 1 stretched or broken C–H bond (1.89 Å) and 1 new O–H contact at a bonding distance (0.98 Å).", "In the search's def2-SVP, the lowest form with the neutral's bonds is a triplet 3.5 eV higher, which may not be a minimum."]}], "thresholds": [{"bond dissociation energy at 0 K": "Ti(NHMe)(OMe)3 → Ti(NHMe)(OMe)2 + OCH3", "eV": {"ωB97M-V": 3.89, "PBE0-D3(BJ)": 3.89, "r²SCAN-D4": 4.1, "B2GP-PLYP-D3(BJ)": 4.22}, "agreement": "They agree on its sign, and span 0.33 eV (8% of ωB97M-V's).", "of_which_eV": {"zero-point": -0.15, "spin–orbit": 0.0}}, {"dissociative ionisation": "e⁻ + Ti(NHMe)(OMe)3 → Ti(NHMe)(OMe)2⁺ + OCH3 + 2 e⁻", "eV": {"ωB97M-V": 10.33, "PBE0-D3(BJ)": 10.2, "r²SCAN-D4": 10.21, "B2GP-PLYP-D3(BJ)": 10.31}, "agreement": "They agree on its sign, and span 0.13 eV (1% of ωB97M-V's).", "of_which_eV": {"zero-point": -0.09, "spin–orbit": 0.0}, "dissociation_energy_of_Ti(NHMe)(OMe)3⁺_into_these_in_ωB97M-V_eV": 2.85}, {"dissociative ionisation": "e⁻ + Ti(NHMe)(OMe)3 → Ti(NHMe)(OMe)2 + OCH3⁺ (rearranged) + 2 e⁻", "eV": {"ωB97M-V": 11.07, "PBE0-D3(BJ)": 11.26, "r²SCAN-D4": 11.54, "B2GP-PLYP-D3(BJ)": 11.4}, "agreement": "They agree on its sign, and span 0.47 eV (4% of ωB97M-V's).", "of_which_eV": {"zero-point": -0.04, "spin–orbit": 0.0}, "dissociation_energy_of_Ti(NHMe)(OMe)3⁺_into_these_in_ωB97M-V_eV": 3.59}, {"dissociative attachment": "e⁻ + Ti(NHMe)(OMe)3 → Ti(NHMe)(OMe)2 + OCH3⁻", "eV": {"ωB97M-V": 2.43, "PBE0-D3(BJ)": 2.52, "r²SCAN-D4": 2.71, "B2GP-PLYP-D3(BJ)": 2.72}, "agreement": "They agree on its sign, and span 0.29 eV (12% of ωB97M-V's).", "of_which_eV": {"zero-point": -0.18, "spin–orbit": 0.0}, "dissociation_energy_of_Ti(NHMe)(OMe)3⁻_into_these_in_ωB97M-V_eV": 2.9}, {"ion pair": "e⁻ + Ti(NHMe)(OMe)3 → Ti(NHMe)(OMe)2⁺ + OCH3⁻ + e⁻", "eV": {"ωB97M-V": 8.87, "PBE0-D3(BJ)": 8.83, "r²SCAN-D4": 8.82, "B2GP-PLYP-D3(BJ)": 8.81}, "agreement": "They agree on its sign, and span 0.06 eV (1% of ωB97M-V's).", "of_which_eV": {"zero-point": -0.12, "spin–orbit": 0.0}}]}], "notes": ["In ωB97M-V the lowest dissociative ionisation here is e⁻ + Ti(NHMe)(OMe)3 → Ti(OMe)3 + NHMe⁺ (rearranged) + 2 e⁻, at 8.97 eV. It's the lowest in the other methods too.", "Of the thresholds given, the lowest whose ion keeps its own bonds is e⁻ + Ti(NHMe)(OMe)3 → Ti(OMe)3⁺ + NHMe + 2 e⁻, at 9.80 eV.", "In ωB97M-V the lowest dissociative attachment here is e⁻ + Ti(NHMe)(OMe)3 → Ti(NHMe)(OMe)2 + OCH3⁻, at 2.43 eV. It's the lowest in the other methods too."]}, "structures": [{"species": "Ti(NHMe)(OMe)3", "spin": "singlet", "in_ωB97X-D3(BJ)": {"parts": [{"part": "Ti", "count": 1, "Hirshfeld_charge_e": 0.63}, {"part": "NHMe", "count": 1, "distances_Å": {"Ti–N": 1.882}, "Hirshfeld_charge_e": -0.1}, {"part": "OMe", "count": 2, "distances_Å": {"Ti–O": 1.801}, "Hirshfeld_charge_e": -0.18}, {"part": "OMe", "count": 1, "distances_Å": {"Ti–O": 1.79}, "Hirshfeld_charge_e": -0.17}], "angles_degrees": {"N–Ti–O": [108, 109, 110], "O–Ti–O": [105, 111, 114]}, "zero_point_energy_eV": 4.881, "atoms_Å": "Ti 0.000 0.000 0.000; C -2.597 -0.672 1.266; N -1.874 -0.073 0.156; H -3.278 0.046 1.758; H -1.881 -1.020 2.028; H -3.191 -1.550 0.955; H -2.477 0.242 -0.593; C 1.632 -1.874 1.683; O 0.723 -1.502 0.680; H 2.015 -0.988 2.221; H 1.142 -2.543 2.413; H 2.488 -2.415 1.244; C 0.158 2.404 1.823; O 0.617 1.333 1.044; H 0.601 2.358 2.833; H 0.447 3.366 1.364; H -0.943 2.382 1.921; C 1.360 0.433 -2.732; O 0.404 0.302 -1.718; H 2.039 1.279 -2.525; H 0.858 0.619 -3.697; H 1.964 -0.487 -2.826"}}, {"species": "Ti(NHMe)(OMe)3⁺", "spin": "doublet", "⟨S²⟩_in_ωB97M-V": 0.76, "starts_relaxed": {"by the learned potential": 36, "by DFT": 2}, "in_ωB97X-D3(BJ)": {"parts": [{"part": "Ti", "count": 1, "Hirshfeld_charge_e": 0.71, "Hirshfeld_spin": 0.01}, {"part": "NHMe", "count": 1, "distances_Å": {"Ti–N": 2.113}, "Hirshfeld_charge_e": 0.42, "Hirshfeld_spin": 0.94}, {"part": "OMe", "count": 3, "distances_Å": {"Ti–O": 1.742}, "Hirshfeld_charge_e": -0.05, "Hirshfeld_spin": 0.03}], "angles_degrees": {"N–Ti–O": [103, 105], "O–Ti–O": [114, 115]}, "zero_point_energy_eV": 4.871, "atoms_Å": "Ti 0.000 0.000 0.000; C -2.786 -0.984 1.088; N -2.004 -0.668 -0.066; H -3.705 -0.366 1.095; H -2.216 -0.825 2.012; H -3.129 -2.036 1.026; H -2.520 -0.802 -0.937; C 1.769 -2.201 1.371; O 0.850 -1.336 0.727; H 2.131 -1.734 2.299; H 1.261 -3.147 1.608; H 2.617 -2.402 0.699; C 0.125 2.690 1.596; O -0.086 1.416 1.014; H 0.910 2.616 2.364; H 0.428 3.410 0.821; H -0.811 3.028 2.064; C 1.096 0.505 -2.892; O 0.427 0.319 -1.656; H 1.573 1.496 -2.904; H 0.360 0.445 -3.708; H 1.857 -0.278 -3.025"}}, {"species": "Ti(NHMe)(OMe)3⁻", "spin": "doublet", "⟨S²⟩_in_ωB97M-V": 0.75, "starts_relaxed": {"by the learned potential": 36, "by DFT": 3}, "in_ωB97X-D3(BJ)": {"parts": [{"part": "Ti", "count": 1, "Hirshfeld_charge_e": 0.45, "Hirshfeld_spin": 0.89}, {"part": "NHMe", "count": 1, "distances_Å": {"Ti–N": 1.976}, "Hirshfeld_charge_e": -0.33, "Hirshfeld_spin": 0.04}, {"part": "OMe", "count": 2, "distances_Å": {"Ti–O": 1.911}, "Hirshfeld_charge_e": -0.37, "Hirshfeld_spin": 0.01}, {"part": "OMe", "count": 1, "distances_Å": {"Ti–O": 1.938}, "Hirshfeld_charge_e": -0.39, "Hirshfeld_spin": 0.04}], "angles_degrees": {"N–Ti–O": [100, 110, 111], "O–Ti–O": [109, 116]}, "zero_point_energy_eV": 4.752, "atoms_Å": "Ti 0.000 0.000 0.000; C -2.650 -0.112 1.570; N -1.946 -0.152 0.310; H -3.374 0.730 1.661; H -1.924 0.019 2.394; H -3.218 -1.041 1.805; H -2.584 -0.267 -0.470; C 0.639 -2.841 0.584; O 0.914 -1.492 0.768; H 1.250 -3.472 1.266; H -0.427 -3.086 0.781; H 0.858 -3.180 -0.452; C 0.140 2.961 0.113; O 0.628 1.727 0.523; H -0.940 3.088 0.348; H 0.682 3.794 0.612; H 0.247 3.116 -0.983; C 1.263 -0.063 -2.614; O 0.056 -0.133 -1.932; H 2.144 0.062 -1.942; H 1.290 0.793 -3.326; H 1.456 -0.981 -3.213"}}], "notes_on_the_results": {"doubts": ["ωB97M-V lies 0.33 eV outside the other functionals' range for e⁻ + Ti(NHMe)(OMe)3 → Ti(OMe)3⁻ + NHMe⁺ (rearranged) + e⁻, so the main value is unsure. In smaller compounds of transition metals where it did so, CCSD(T) usually lay towards the others."]}, "run_times": ["ωB97X-D3(BJ) relaxations of a neutral species, with its vibrations, and its single points in four functionals and with spin–orbit coupling, and its ions at that structure, its Hartree–Fock orbitals and its dipole in small fields, in PySCF, 3 runs (16 to 22 atoms): 1,361 to 1,507 s each on 8 vCPUs (AMD EPYC).", "search over the ions' shapes, conformers and spins, with the learned potential OrbMol-v2, 5 runs (5 to 22 atoms): 34 to 119 s each on 4 vCPUs (AMD EPYC).", "ωB97X-D3(BJ) relaxations of a cation, with its vibrations, and its single points in four functionals and with spin–orbit coupling, in PySCF, 3 runs (16 to 22 atoms): 582 to 1,692 s each on 8 vCPUs (AMD EPYC, Intel Xeon).", "ωB97X-D3(BJ) relaxations of an anion, with its vibrations, and its single points in four functionals and with spin–orbit coupling, in PySCF, 2 runs (16 to 22 atoms): 1,359 to 3,101 s each on 8 vCPUs (AMD EPYC, Intel Xeon).", "ωB97X-D3(BJ) relaxations of a neutral species, with its vibrations, and its single points in four functionals and with spin–orbit coupling, and its ions at that structure, its Hartree–Fock orbitals and its dipole in small fields, in PySCF, 2 runs (5 to 6 atoms): 64 to 126 s each on 4 vCPUs (AMD EPYC).", "ωB97X-D3(BJ) relaxations of a cation, with its vibrations, and its single points in four functionals and with spin–orbit coupling, in PySCF, 2 runs (5 to 6 atoms): 71 to 101 s each on 4 vCPUs (AMD EPYC).", "ωB97X-D3(BJ) relaxations of an anion, with its vibrations, and its single points in four functionals and with spin–orbit coupling, in PySCF, 2 runs (5 to 6 atoms): 70 to 78 s each on 4 vCPUs (AMD EPYC).", "search over shapes, conformers and spins, with the learned potential OrbMol-v2 (17 atoms): 50 s on 4 vCPUs (AMD EPYC).", "ωB97X-D3(BJ) relaxations of an anion, in PySCF (17 atoms): 1,432 s on 8 vCPUs (AMD EPYC)."]}